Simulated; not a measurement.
{"formula": "Li2PaI6", "space_group": "P-31c", "property": "Bader charges", "method": {"name": "r²SCAN+rVV10, with Bader's analysis of the density", "program": "our DFT code", "known_error": "In our tests on over 100 crystals, our DFT code's and VASP's mean charges of an element differed by 0.01 e in the median, and by about 0.3 e at most, in perchlorates, where our DFT code's match a calculation with all the electrons."}, "notes": ["A Bader charge is not an oxidation state: in a salt it's usually smaller, and in an alloy it also counts how the atoms share the space.", "Our own script averages the atoms' charges, and gives any maximum of the density on a bond between two like atoms of a non-metal or metalloid to those atoms.", "The values leave out spin–orbit coupling.", "The remaining notes are on the crystal's structure and ground state.", "Few compounds of Pa have been made, so a missing competing phase is likelier than usual.", "A partly filled 5f shell has several states in r²SCAN, and a calculation can end in one that is up to 0.1 eV per atom above the lowest, with another gap and another ranking of the magnetic orders.", "r²SCAN puts the filled 5f levels of protactinium too high and the empty ones too low, so the real gap may be much wider than r²SCAN's, as it was by 1.5 to 2 eV in our tests of three dioxides.", "With spin–orbit coupling a gap in r²SCAN+rVV10 is usually too narrow, so it needn't be nearer the real one than the gap without.", "r²SCAN+rVV10 can choose the wrong magnetic order, or give one to a crystal that really has none."], "caution": "Some of these results are doubtful; see the notes after them.", "values": {"mean_charges_e": null}, "structure": {"cell": {"a": 7.39, "c": 13.882}, "sites": [["Li", "2a", 0, 0, 0.25], ["Li", "2c", "1/3", "2/3", 0.25], ["Pa", "2d", "2/3", "1/3", 0.25], ["I", "12i", 0.0034, 0.3333, 0.1249]], "relaxed_in": "r²SCAN+rVV10", "starting_structure": "a guess, made by putting other elements into another crystal's structure, and relaxing or resizing it with learned potentials"}, "ground_state": {"method": "r²SCAN+rVV10", "program": "our DFT code", "energy_above_hull_meV_per_atom": 0, "magnetic_order": "antiferromagnetic", "kind_of_order_is_decided_in_this_method": false}, "notes_on_the_results": {"notes": ["A run for this analysis departs from the ground state's: the energy differs by over 25 meV per atom. So one of the two isn't converged, or they are in different states. For that reason its figures, which follow, don't count as the crystal's values.", "Bader charges, in e, as each element's mean: Li +0.91, Pa +2.11 and I −0.65.", "The atoms' regions have mean volumes, in Å³, of: Li 4.2, Pa 22.1 and I 49.5.", "The remaining notes are on the crystal's structure and ground state.", "The ground state's moments on protactinium are the spins alone, without the orbital moments that spin–orbit coupling brings. The real moments on protactinium, and their order, may be quite different, or they may vanish.", "The magnetic order is undecided, since the lowest states are too close to rank with confidence. The spins lie 7.4 Å or more apart and hardly couple, so they would be paramagnetic at all but the lowest temperatures."]}, "run_times": {"this_property": ["Our DFT code, r²SCAN+rVV10 single point with Bader charges (18 atoms, 75 k-points, spin-polarised): 2.3 min on 16 vCPUs (Intel Xeon)."]}}